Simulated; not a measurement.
{"material": "amorphous Si₀.₈Al₀.₂O₀.₇₆N₀.₇₆ on Si₃Ge", "family": "amorphous insulators on silicon, germanium and other cubic channels", "design": {"channel": "Si3Ge", "host": "Si", "guest": "Al", "share": 0.2, "nitrogen": 0.5}, "what": "one periodic stack of amorphous Si₀.₈Al₀.₂O₀.₇₆N₀.₇₆ and Si₃Ge(001), with two interfaces", "formula": "Al12Ge24N52O52Si112", "method": "A stack is periodic, with two abrupt interfaces on Si₃Ge(001), and has no native oxide, interlayer, hydrogen or fixed charge. The insulator has just enough extra anions to take the electrons of the faces' cut bonds. The channel is an unstrained, ordered cell of eight atoms, and not a random alloy. The insulator was melted and quenched between the faces by the learned potential PET-MAD, with every mass set to 25 u, under restraints that keep the channel whole, its back bonds free of anions, the anions apart and the film unpolarised. Then r²SCAN relaxed it for up to about eight steps at one k-point, with the channel's inner planes held, and lined up the two sides by the potentials at their atoms. The insulator's edges are medians over 5 cells of the glass alone, which PET-MAD quenched and r²SCAN relaxed. They are from PBE0 with 1/ε∞ of exact exchange, in one snapshot of PET-MAD's zero-point and 300 K vibrations. The channel's edges are HSE06's at r²SCAN's lattice, with the valence edge raised as spin–orbit coupling raises r²SCAN's. The code is our DFT code, but for the channel's lattice and spin–orbit shift and the glass's ε∞, which are VASP's.", "check_against_measurements": {"summary": "This method failed its check, against internal photoemission from one group on 12 channels and photoemission from seven groups on silicon. Between channels, a change in the insulator's conduction edge over the channel's valence edge was 0.68 eV off (root mean square), where 0.5 was allowed and predicting no change gives 0.70. A change of insulator was 0.69 eV off for electrons, against 0.64, and 0.87 for holes, against 0.92. Without silica, both were about twice as far off as predicting no change. Against internal photoemission, the conduction edges of insulators other than silica lay 0.5 eV too low on silicon, on average, and 0.5 eV too high on germanium. Barriers for holes were 0.7 eV too high on average, and Al₂O₃'s and HfO₂'s on silicon 0.9 to 2.3 eV too high. Nine of the alloy channels weren't compared, SiGe among them. The channel's gap, which the barrier for electrons subtracts, is unchecked, as are the density, the permittivity and the bonds.", "properties": {}}, "caveats": ["The potential feels no long-range field, and it sets where the ions near the interface end up, and so the interface's dipole. Melting eight pairs again in r²SCAN moved their mean barriers by up to 0.7 eV, and the standard errors leave that out.", "A stack has a gap if r²SCAN gives it over 0.3 eV at its one k-point. The others are averaged in, and the mean is unsound if they are the majority.", "By our own rule, a cell is partly crystallised if its cations' strongest Bragg peak is over half a perfect crystal's. Glassy ones have 0.15 to 0.4 of it, and some lie between.", "The hybrid's gaps of these glasses can miss those of real films by about 2 eV either way. Silica's is 9.9 eV against a measured 8.9 (Afanas'ev and Stesmans, 2000)."], "against_photoemission": "This very pair wasn't compared. In the check's Si₀.₅₇Hf₀.₄₃O₁.₂₆N₀.₄₉ on Si, the insulator's conduction edge over the channel's valence edge is 0.38 eV above one group's measured value, and the barrier for holes is 0.60 eV above one group's measured value. Nitrogen moves the valence edge, and this design may miss by another amount.", "this_stack": {"electron_barrier_ev": null, "hole_barrier_ev": null, "r2scan_gap_at_one_k_point_ev": 0.154}, "mean_of_all_stacks": {"electron_barrier_ev": null, "hole_barrier_ev": null, "percent_with_a_gap": 0.0}, "partly_crystallised": false, "strongest_bragg_peak_of_the_cations": 0.164, "mean_atom_of_the_channel_faces": {"bonds_to_insulator_anions": 1.938, "bonds_to_insulator_cations": 0.312, "bonds_along_the_face": 0.0, "share_with_under_four_bonds": 0.125}, "largest_force_left_ev_angstrom": 0.069, "quench_ps": 13.8, "structure_from_learned_potential": {"lattice_angstrom": [[10.99, 0.0, 0.0], [0.0, 10.99, 0.0], [0.0, 0.0, 33.456]], "sites_fractional": [["Si", 0.9642, 0.9526, 0.4114], ["Si", 0.2293, 0.2288, 0.4078], ["Si", 0.0163, 0.5474, 0.4211], ["Si", 0.2516, 0.7174, 0.421], ["Si", 0.5165, 0.0451, 0.4116], ["Si", 0.725, 0.2434, 0.4096], ["Si", 0.5556, 0.514, 0.4126], ["Si", 0.7637, 0.7298, 0.4113], ["Ge", 0.1106, 0.3852, 0.3774], ["Si", 0.3752, 0.1308, 0.3675], ["Ge", 0.1346, 0.8617, 0.3755], ["Si", 0.3939, 0.6244, 0.3762], ["Ge", 0.6337, 0.3782, 0.3632], ["Si", 0.8709, 0.1175, 0.374], ["Ge", 0.6259, 0.8741, 0.3755], ["Si", 0.8928, 0.6288, 0.3672], ["Si", 0.9968, 0.2462, 0.332], ["Ge", 0.2457, 0.9973, 0.3297], ["Si", 0.0089, 0.7559, 0.3278], ["Ge", 0.2565, 0.5001, 0.3331], ["Si", 0.4994, 0.2536, 0.3267], ["Ge", 0.7478, 0.9982, 0.3296], ["Si", 0.5008, 0.7526, 0.331], ["Ge", 0.762, 0.5086, 0.3264], ["Si", 0.1236, 0.1264, 0.2874], ["Si", 0.3764, 0.3736, 0.2874], ["Si", 0.1236, 0.6264, 0.2874], ["Si", 0.3764, 0.8736, 0.2874], ["Si", 0.6236, 0.1264, 0.2874], ["Si", 0.8764, 0.3736, 0.2874], ["Si", 0.6236, 0.6264, 0.2874], ["Si", 0.8764, 0.8736, 0.2874], ["Si", 0.9986, 0.0014, 0.2473], ["Si", 0.2514, 0.2486, 0.2473], ["Si", 0.9986, 0.5014, 0.2473], ["Si", 0.2514, 0.7486, 0.2473], ["Si", 0.4986, 0.0014, 0.2473], ["Si", 0.7514, 0.2486, 0.2473], ["Si", 0.4986, 0.5014, 0.2473], ["Si", 0.7514, 0.7486, 0.2473], ["Ge", 0.1236, 0.3736, 0.2062], ["Si", 0.3764, 0.1264, 0.2062], ["Ge", 0.1236, 0.8736, 0.2062], ["Si", 0.3764, 0.6264, 0.2062], ["Ge", 0.6236, 0.3736, 0.2062], ["Si", 0.8764, 0.1264, 0.2062], ["Ge", 0.6236, 0.8736, 0.2062], ["Si", 0.8764, 0.6264, 0.2062], ["Si", 0.9986, 0.2486, 0.1642], ["Ge", 0.2514, 0.0014, 0.1642], ["Si", 0.9986, 0.7486, 0.1642], ["Ge", 0.2514, 0.5014, 0.1642], ["Si", 0.4986, 0.2486, 0.1642], ["Ge", 0.7514, 0.0014, 0.1642], ["Si", 0.4986, 0.7486, 0.1642], ["Ge", 0.7514, 0.5014, 0.1642], ["Si", 0.1236, 0.1264, 0.1232], ["Si", 0.3764, 0.3736, 0.1232], ["Si", 0.1236, 0.6264, 0.1232], ["Si", 0.3764, 0.8736, 0.1232], ["Si", 0.6236, 0.1264, 0.1232], ["Si", 0.8764, 0.3736, 0.1232], ["Si", 0.6236, 0.6264, 0.1232], ["Si", 0.8764, 0.8736, 0.1232], ["Si", 0.0003, 0.9992, 0.0849], ["Si", 0.253, 0.2501, 0.0849], ["Si", 0.9945, 0.5101, 0.0831], ["Si", 0.2553, 0.7417, 0.0827], ["Si", 0.5061, 0.0048, 0.0822], ["Si", 0.7383, 0.2568, 0.0821], ["Si", 0.5073, 0.4986, 0.0774], ["Si", 0.7437, 0.7566, 0.0816], ["Ge", 0.1352, 0.3883, 0.0459], ["Si", 0.3893, 0.1428, 0.0446], ["Ge", 0.1295, 0.8737, 0.0452], ["Si", 0.3859, 0.6358, 0.0372], ["Ge", 0.6253, 0.3637, 0.0282], ["Si", 0.8585, 0.1154, 0.0486], ["Ge", 0.6261, 0.8847, 0.0367], ["Si", 0.8754, 0.6423, 0.0415], ["Si", 0.0071, 0.2335, 0.024], ["Ge", 0.2787, 0.9909, 0.0099], ["Si", 0.987, 0.7864, 0.002], ["Ge", 0.2722, 0.4883, 0.9954], ["Si", 0.4471, 0.2487, 0.9824], ["Ge", 0.7776, 0.9999, 0.9917], ["Si", 0.4773, 0.7898, 0.9934], ["Ge", 0.8016, 0.4937, 0.9935], ["N", 0.8304, 0.5942, 0.6504], ["N", 0.873, 0.3279, 0.9154], ["O", 0.8836, 0.9711, 0.6258], ["N", 0.7109, 0.5964, 0.7159], ["N", 0.5956, 0.1685, 0.4284], ["O", 0.5024, 0.8184, 0.8252], ["Si", 0.008, 0.0159, 0.8778], ["N", 0.514, 0.2455, 0.5069], ["O", 0.018, 0.8049, 0.8193], ["N", 0.6861, 0.5935, 0.4308], ["O", 0.8043, 0.5919, 0.5707], ["Si", 0.601, 0.0792, 0.9198], ["Al", 0.4104, 0.076, 0.7729], ["N", 0.5155, 0.2042, 0.7575], ["N", 0.7293, 0.2134, 0.8048], ["Al", 0.3716, 0.0283, 0.9359], ["Si", 0.4997, 0.6924, 0.798], ["Al", 0.2209, 0.8801, 0.7492], ["Si", 0.975, 0.4565, 0.7923], ["Si", 0.9059, 0.9054, 0.4808], ["Si", 0.7053, 0.5316, 0.7627], ["O", 0.7658, 0.4984, 0.8619], ["Si", 0.9385, 0.4731, 0.6559], ["Si", 0.3143, 0.601, 0.8615], ["N", 0.1363, 0.6301, 0.4322], ["Si", 0.5783, 0.7818, 0.6457], ["O", 0.073, 0.9261, 0.7424], ["Si", 0.9099, 0.8249, 0.9332], ["N", 0.7394, 0.5284, 0.9427], ["Si", 0.2563, 0.4039, 0.9221], ["Al", 0.1468, 0.1116, 0.5704], ["O", 0.4847, 0.8427, 0.6769], ["Si", 0.8326, 0.4752, 0.9041], ["N", 0.3272, 0.7756, 0.4629], ["N", 0.0198, 0.7248, 0.9554], ["N", 0.4931, 0.1415, 0.95], ["N", 0.2033, 0.2354, 0.8345], ["Al", 0.2952, 0.6522, 0.7465], ["N", 0.0586, 0.3672, 0.7603], ["O", 0.2825, 0.1979, 0.7571], ["Si", 0.6844, 0.8595, 0.5095], ["N", 0.9209, 0.5015, 0.455], ["N", 0.7415, 0.0652, 0.9431], ["O", 0.2118, 0.747, 0.7818], ["O", 0.3553, 0.7001, 0.8934], ["N", 0.6565, 0.1698, 0.8829], ["N", 0.91, 0.3173, 0.657], ["Si", 0.0422, 0.5759, 0.9449], ["Si", 0.6666, 0.2575, 0.759], ["O", 0.1864, 0.7545, 0.5391], ["N", 0.4171, 0.8633, 0.5252], ["N", 0.7754, 0.2249, 0.7234], ["O", 0.0564, 0.8736, 0.6656], ["Al", 0.8077, 0.1773, 0.9042], ["Si", 0.4535, 0.8655, 0.4735], ["O", 0.869, 0.9797, 0.7061], ["O", 0.8126, 0.7222, 0.8397], ["N", 0.1667, 0.3311, 0.6869], ["N", 0.5649, 0.627, 0.6419], ["Si", 0.1349, 0.1526, 0.9447], ["O", 0.2259, 0.5272, 0.7292], ["N", 0.8661, 0.8386, 0.435], ["N", 0.9308, 0.148, 0.8626], ["O", 0.7659, 0.7348, 0.51], ["O", 0.5511, 0.195, 0.5892], ["O", 0.2715, 0.7718, 0.7099], ["O", 0.7838, 0.9646, 0.5014], ["N", 0.377, 0.8976, 0.9764], ["N", 0.9732, 0.4649, 0.9766], ["Al", 0.5303, 0.5669, 0.5941], ["O", 0.0266, 0.1396, 0.6937], ["Si", 0.2704, 0.2804, 0.6073], ["Si", 0.3105, 0.3619, 0.6725], ["N", 0.6352, 0.6147, 0.8004], ["Si", 0.796, 0.6992, 0.69], ["Si", 0.0088, 0.8942, 0.6202], ["O", 0.19, 0.159, 0.4482], ["N", 0.0982, 0.9525, 0.583], ["O", 0.1209, 0.0062, 0.8469], ["N", 0.6514, 0.347, 0.6557], ["O", 0.0585, 0.0508, 0.9213], ["O", 0.9823, 0.8384, 0.5154], ["Si", 0.058, 0.2434, 0.6614], ["Si", 0.0631, 0.8233, 0.5551], ["N", 0.0165, 0.2081, 0.9751], ["O", 0.5727, 0.0439, 0.8199], ["N", 0.2498, 0.1004, 0.9705], ["O", 0.3931, 0.6102, 0.8202], ["Al", 0.4917, 0.7722, 0.9038], ["N", 0.722, 0.8263, 0.6652], ["O", 0.7163, 0.4999, 0.5058], ["O", 0.9667, 0.5491, 0.9032], ["Al", 0.0494, 0.2822, 0.8649], ["N", 0.9099, 0.9044, 0.9788], ["Si", 0.1066, 0.6944, 0.8128], ["Si", 0.9863, 0.879, 0.7082], ["Si", 0.5749, 0.2893, 0.4644], ["N", 0.5468, 0.7236, 0.955], ["N", 0.3136, 0.4406, 0.8747], ["N", 0.314, 0.2096, 0.5655], ["Si", 0.7666, 0.25, 0.6729], ["N", 0.4992, 0.952, 0.8963], ["Al", 0.9144, 0.1329, 0.7305], ["Si", 0.5396, 0.3008, 0.6233], ["O", 0.9892, 0.3931, 0.8352], ["O", 0.9991, 0.5104, 0.6125], ["O", 0.8372, 0.4857, 0.7787], ["N", 0.1275, 0.3004, 0.9175], ["N", 0.5683, 0.6552, 0.551], ["Al", 0.1335, 0.2335, 0.7808], ["N", 0.352, 0.3648, 0.9636], ["O", 0.5047, 0.4142, 0.594], ["O", 0.5432, 0.8456, 0.6023], ["Si", 0.2713, 0.8304, 0.5087], ["Si", 0.7745, 0.4815, 0.4605], ["Si", 0.4149, 0.8257, 0.7185], ["Si", 0.7032, 0.6273, 0.8468], ["N", 0.3508, 0.0197, 0.8226], ["Si", 0.712, 0.6174, 0.5336], ["Si", 0.3425, 0.3332, 0.8369], ["O", 0.3984, 0.3797, 0.7107], ["Si", 0.6051, 0.1818, 0.8366], ["O", 0.7291, 0.108, 0.657], ["N", 0.9828, 0.7573, 0.5946], ["O", 0.1738, 0.6352, 0.8508], ["N", 0.6117, 0.6708, 0.8839], ["O", 0.2836, 0.0998, 0.8966], ["N", 0.93, 0.8872, 0.8869], ["O", 0.5971, 0.8358, 0.4694], ["N", 0.1353, 0.2096, 0.6175], ["Si", 0.7877, 0.9725, 0.6625], ["Si", 0.1219, 0.0728, 0.4826], ["O", 0.9128, 0.7526, 0.7141], ["Si", 0.9898, 0.3362, 0.948], ["N", 0.369, 0.9525, 0.7417], ["O", 0.2799, 0.4212, 0.6269], ["Si", 0.2453, 0.0856, 0.8505], ["O", 0.0906, 0.1452, 0.5227], ["O", 0.5009, 0.4124, 0.4454], ["Si", 0.4777, 0.9544, 0.8433], ["Si", 0.3969, 0.3025, 0.7532], ["O", 0.3578, 0.3892, 0.7914], ["Si", 0.906, 0.6254, 0.6034], ["O", 0.4717, 0.2584, 0.8415], ["N", 0.193, 0.5285, 0.9464], ["O", 0.3989, 0.257, 0.6453], ["O", 0.4362, 0.9917, 0.449], ["Si", 0.6694, 0.6638, 0.9311], ["Si", 0.4608, 0.222, 0.5502], ["Al", 0.6628, 0.5189, 0.6688], ["N", 0.9992, 0.011, 0.4587], ["N", 0.8342, 0.9679, 0.814], ["N", 0.454, 0.7065, 0.7499], ["O", 0.6317, 0.4037, 0.7558], ["Si", 0.5366, 0.812, 0.5546], ["O", 0.9739, 0.1491, 0.7806], ["O", 0.2099, 0.9621, 0.4983], ["Si", 0.8865, 0.8473, 0.8375], ["N", 0.7267, 0.3326, 0.4528], ["Si", 0.8586, 0.1145, 0.8153], ["Si", 0.1143, 0.4391, 0.7204], ["O", 0.7796, 0.7619, 0.9328], ["O", 0.0394, 0.5881, 0.7891], ["O", 0.0111, 0.514, 0.6955]]}, "structure_after_r2scan": {"lattice_angstrom": [[10.99, 0.0, 0.0], [0.0, 10.99, 0.0], [0.0, 0.0, 33.456]], "sites_fractional": [["Si", 0.9567, 0.9464, 0.411], ["Si", 0.2239, 0.2187, 0.4076], ["Si", 0.0086, 0.54, 0.4201], ["Si", 0.2459, 0.7129, 0.4192], ["Si", 0.5127, 0.0369, 0.4118], ["Si", 0.7231, 0.2349, 0.4098], ["Si", 0.5498, 0.5057, 0.4125], ["Si", 0.7557, 0.7218, 0.4111], ["Ge", 0.1104, 0.38, 0.3767], ["Si", 0.3745, 0.1265, 0.3675], ["Ge", 0.1302, 0.8616, 0.3755], ["Si", 0.3911, 0.6187, 0.3754], ["Ge", 0.6325, 0.3724, 0.3632], ["Si", 0.8694, 0.1137, 0.3735], ["Ge", 0.6215, 0.8697, 0.3751], ["Si", 0.8863, 0.6256, 0.3662], ["Si", 0.9954, 0.2435, 0.3317], ["Ge", 0.2437, 0.9956, 0.3294], ["Si", 0.0061, 0.7527, 0.3282], ["Ge", 0.2542, 0.4977, 0.3328], ["Si", 0.4972, 0.2511, 0.3267], ["Ge", 0.7452, 0.9952, 0.3296], ["Si", 0.498, 0.7485, 0.3307], ["Ge", 0.7585, 0.5049, 0.326], ["Si", 0.1236, 0.1264, 0.2874], ["Si", 0.3764, 0.3736, 0.2874], ["Si", 0.1236, 0.6264, 0.2874], ["Si", 0.3764, 0.8736, 0.2874], ["Si", 0.6236, 0.1264, 0.2874], ["Si", 0.8764, 0.3736, 0.2874], ["Si", 0.6236, 0.6264, 0.2874], ["Si", 0.8764, 0.8736, 0.2874], ["Si", 0.9986, 0.0014, 0.2473], ["Si", 0.2514, 0.2486, 0.2473], ["Si", 0.9986, 0.5014, 0.2473], ["Si", 0.2514, 0.7486, 0.2473], ["Si", 0.4986, 0.0014, 0.2473], ["Si", 0.7514, 0.2486, 0.2473], ["Si", 0.4986, 0.5014, 0.2473], ["Si", 0.7514, 0.7486, 0.2473], ["Ge", 0.1236, 0.3736, 0.2062], ["Si", 0.3764, 0.1264, 0.2062], ["Ge", 0.1236, 0.8736, 0.2062], ["Si", 0.3764, 0.6264, 0.2062], ["Ge", 0.6236, 0.3736, 0.2062], ["Si", 0.8764, 0.1264, 0.2062], ["Ge", 0.6236, 0.8736, 0.2062], ["Si", 0.8764, 0.6264, 0.2062], ["Si", 0.9986, 0.2486, 0.1642], ["Ge", 0.2514, 0.0014, 0.1642], ["Si", 0.9986, 0.7486, 0.1642], ["Ge", 0.2514, 0.5014, 0.1642], ["Si", 0.4986, 0.2486, 0.1642], ["Ge", 0.7514, 0.0014, 0.1642], ["Si", 0.4986, 0.7486, 0.1642], ["Ge", 0.7514, 0.5014, 0.1642], ["Si", 0.1236, 0.1264, 0.1232], ["Si", 0.3764, 0.3736, 0.1232], ["Si", 0.1236, 0.6264, 0.1232], ["Si", 0.3764, 0.8736, 0.1232], ["Si", 0.6236, 0.1264, 0.1232], ["Si", 0.8764, 0.3736, 0.1232], ["Si", 0.6236, 0.6264, 0.1232], ["Si", 0.8764, 0.8736, 0.1232], ["Si", 0.9994, 0.9989, 0.0845], ["Si", 0.254, 0.2488, 0.0849], ["Si", 0.9949, 0.5086, 0.0832], ["Si", 0.2529, 0.7422, 0.0821], ["Si", 0.5074, 0.0043, 0.0819], ["Si", 0.7392, 0.2579, 0.0839], ["Si", 0.509, 0.4964, 0.0782], ["Si", 0.7426, 0.7556, 0.0816], ["Ge", 0.1325, 0.3832, 0.0453], ["Si", 0.3934, 0.1446, 0.0443], ["Ge", 0.124, 0.872, 0.0434], ["Si", 0.3812, 0.6282, 0.0371], ["Ge", 0.621, 0.353, 0.0308], ["Si", 0.8524, 0.1134, 0.049], ["Ge", 0.6191, 0.8788, 0.0353], ["Si", 0.8726, 0.6378, 0.0417], ["Si", 0.9988, 0.2334, 0.024], ["Ge", 0.2784, 0.9889, 0.0109], ["Si", 0.979, 0.7803, 0.0023], ["Ge", 0.2663, 0.4785, 0.9937], ["Si", 0.3834, 0.2065, 0.9754], ["Ge", 0.7707, 0.996, 0.9928], ["Si", 0.4658, 0.78, 0.9929], ["Ge", 0.7949, 0.4857, 0.9953], ["N", 0.8177, 0.5768, 0.6493], ["N", 0.8594, 0.3168, 0.9165], ["O", 0.8666, 0.9521, 0.6236], ["N", 0.6997, 0.5764, 0.7153], ["N", 0.5948, 0.1589, 0.4281], ["O", 0.4929, 0.8011, 0.8229], ["Si", 0.9985, 0.0032, 0.8794], ["N", 0.5063, 0.2333, 0.5056], ["O", 0.0063, 0.7891, 0.8193], ["N", 0.6789, 0.5869, 0.4302], ["O", 0.789, 0.5716, 0.5704], ["Si", 0.5915, 0.0676, 0.9197], ["Al", 0.3959, 0.0566, 0.7715], ["N", 0.5028, 0.1847, 0.7569], ["N", 0.7176, 0.196, 0.8042], ["Al", 0.3666, 0.0005, 0.9317], ["Si", 0.4893, 0.6744, 0.7963], ["Al", 0.207, 0.8607, 0.7465], ["Si", 0.9628, 0.4393, 0.7914], ["Si", 0.8967, 0.8945, 0.4799], ["Si", 0.6929, 0.5122, 0.7623], ["O", 0.7556, 0.4836, 0.8625], ["Si", 0.9249, 0.4547, 0.6545], ["Si", 0.3018, 0.5856, 0.8593], ["N", 0.1307, 0.6227, 0.4278], ["Si", 0.5657, 0.7636, 0.6453], ["O", 0.0596, 0.9082, 0.7399], ["Si", 0.8964, 0.8145, 0.9341], ["N", 0.7316, 0.5206, 0.9441], ["Si", 0.2424, 0.3957, 0.9203], ["Al", 0.1312, 0.0955, 0.569], ["O", 0.474, 0.8271, 0.6763], ["Si", 0.8205, 0.4643, 0.9053], ["N", 0.319, 0.7678, 0.4619], ["N", 0.0061, 0.7144, 0.9558], ["N", 0.4765, 0.1223, 0.9471], ["N", 0.1933, 0.2181, 0.8339], ["Al", 0.284, 0.6327, 0.7451], ["N", 0.0474, 0.3504, 0.7597], ["O", 0.2691, 0.1791, 0.7563], ["Si", 0.6751, 0.8444, 0.5094], ["N", 0.9126, 0.5017, 0.4548], ["N", 0.7308, 0.0572, 0.9435], ["O", 0.1967, 0.7284, 0.7794], ["O", 0.3429, 0.6857, 0.8908], ["N", 0.6462, 0.1544, 0.882], ["N", 0.8956, 0.2993, 0.6557], ["Si", 0.0311, 0.5664, 0.945], ["Si", 0.6541, 0.2385, 0.7583], ["O", 0.1773, 0.741, 0.5373], ["N", 0.4077, 0.8522, 0.5248], ["N", 0.7623, 0.2051, 0.7224], ["O", 0.0405, 0.8557, 0.663], ["Al", 0.7956, 0.1674, 0.9042], ["Si", 0.4453, 0.856, 0.4731], ["O", 0.8546, 0.9605, 0.7045], ["O", 0.801, 0.7079, 0.8401], ["N", 0.1528, 0.3105, 0.686], ["N", 0.5505, 0.609, 0.6415], ["Si", 0.1258, 0.1467, 0.9441], ["O", 0.2146, 0.5081, 0.7269], ["N", 0.8585, 0.831, 0.4335], ["N", 0.921, 0.1347, 0.8632], ["O", 0.7553, 0.7195, 0.5106], ["O", 0.5404, 0.1797, 0.5875], ["O", 0.2609, 0.7518, 0.7081], ["O", 0.7747, 0.9498, 0.5015], ["N", 0.3637, 0.8881, 0.9758], ["N", 0.965, 0.4547, 0.9766], ["Al", 0.5148, 0.551, 0.5936], ["O", 0.0103, 0.1208, 0.6919], ["Si", 0.2579, 0.2614, 0.6057], ["Si", 0.2963, 0.3409, 0.6714], ["N", 0.6247, 0.5961, 0.8002], ["Si", 0.7833, 0.6798, 0.6891], ["Si", 0.9924, 0.8767, 0.6177], ["O", 0.1821, 0.145, 0.4468], ["N", 0.0811, 0.9362, 0.5806], ["O", 0.1081, 0.9913, 0.8474], ["N", 0.6369, 0.3289, 0.6551], ["O", 0.0542, 0.0373, 0.9228], ["O", 0.9737, 0.8195, 0.5124], ["Si", 0.044, 0.2245, 0.66], ["Si", 0.051, 0.8059, 0.553], ["N", 0.0107, 0.2004, 0.9754], ["O", 0.5608, 0.0272, 0.8196], ["N", 0.2502, 0.1104, 0.9707], ["O", 0.3803, 0.5939, 0.8179], ["Al", 0.4802, 0.7539, 0.9025], ["N", 0.7097, 0.807, 0.664], ["O", 0.7039, 0.4881, 0.5045], ["O", 0.9553, 0.5367, 0.9036], ["Al", 0.04, 0.2673, 0.8638], ["N", 0.8985, 0.8957, 0.9792], ["Si", 0.0926, 0.6781, 0.811], ["Si", 0.9722, 0.8606, 0.7059], ["Si", 0.5706, 0.2806, 0.4639], ["N", 0.5331, 0.7118, 0.9543], ["N", 0.3012, 0.4269, 0.8727], ["N", 0.3033, 0.1942, 0.5637], ["Si", 0.7527, 0.2316, 0.672], ["N", 0.488, 0.9316, 0.8944], ["Al", 0.9013, 0.1128, 0.7298], ["Si", 0.5261, 0.2834, 0.6223], ["O", 0.9793, 0.3779, 0.8346], ["O", 0.9862, 0.4929, 0.6112], ["O", 0.8241, 0.4642, 0.7782], ["N", 0.1151, 0.2896, 0.9158], ["N", 0.555, 0.6408, 0.5508], ["Al", 0.1211, 0.216, 0.7801], ["N", 0.3356, 0.351, 0.9605], ["O", 0.4909, 0.398, 0.5934], ["O", 0.5289, 0.8293, 0.6022], ["Si", 0.2619, 0.8205, 0.5078], ["Si", 0.7671, 0.4748, 0.46], ["Si", 0.4029, 0.8077, 0.7175], ["Si", 0.6924, 0.6114, 0.8468], ["N", 0.3383, 0.0002, 0.8215], ["Si", 0.6984, 0.6025, 0.5336], ["Si", 0.3316, 0.3168, 0.8358], ["O", 0.3853, 0.3584, 0.7093], ["Si", 0.5933, 0.1649, 0.8359], ["O", 0.7153, 0.09, 0.6558], ["N", 0.9684, 0.7393, 0.592], ["O", 0.1612, 0.6182, 0.8486], ["N", 0.6012, 0.6538, 0.8842], ["O", 0.2718, 0.0772, 0.8961], ["N", 0.9198, 0.8749, 0.8876], ["O", 0.5884, 0.8232, 0.4692], ["N", 0.1228, 0.1911, 0.616], ["Si", 0.773, 0.954, 0.661], ["Si", 0.1118, 0.0626, 0.4819], ["O", 0.9008, 0.7338, 0.7125], ["Si", 0.979, 0.3264, 0.9477], ["N", 0.3546, 0.9342, 0.74], ["O", 0.2662, 0.4012, 0.6261], ["Si", 0.2345, 0.0673, 0.8497], ["O", 0.0793, 0.1358, 0.5216], ["O", 0.4963, 0.4039, 0.4452], ["Si", 0.4664, 0.9356, 0.8418], ["Si", 0.3846, 0.2828, 0.7522], ["O", 0.3462, 0.371, 0.79], ["Si", 0.8926, 0.607, 0.6022], ["O", 0.46, 0.2421, 0.8411], ["N", 0.1821, 0.5201, 0.945], ["O", 0.3855, 0.2369, 0.6437], ["O", 0.4322, 0.9833, 0.4491], ["Si", 0.6584, 0.653, 0.9316], ["Si", 0.4501, 0.2075, 0.5486], ["Al", 0.6474, 0.4998, 0.6686], ["N", 0.9887, 0.002, 0.4585], ["N", 0.8226, 0.9527, 0.8146], ["N", 0.4428, 0.6879, 0.7484], ["O", 0.6185, 0.3847, 0.7549], ["Si", 0.5261, 0.7982, 0.5544], ["O", 0.9623, 0.1313, 0.7799], ["O", 0.199, 0.9514, 0.4977], ["Si", 0.8757, 0.8327, 0.8382], ["N", 0.722, 0.3258, 0.4521], ["Si", 0.8472, 0.0987, 0.8156], ["Si", 0.1019, 0.42, 0.7191], ["O", 0.7639, 0.7562, 0.9331], ["O", 0.0234, 0.5727, 0.7874], ["O", 0.9981, 0.494, 0.6942]]}, "definitions": "The barrier for holes is the channel's valence edge less the insulator's, and that for electrons is the insulator's conduction edge less the channel's. By our own rule, the glass's valence edge passes over one filled level for every 20 anions, which in oxides usually puts it 0.2 to 0.7 eV under the highest, and with nitrogen can put it further. Its conduction edge passes over up to as many empty levels that are spread over fewer than ten atoms.", "notes_on_the_results": {"why_null": "Most of this design's stacks have no gap, so charge can cross their interfaces and pin the line-up. The mean barriers are left null, as are those of each stack with no gap."}, "run_times": ["r²SCAN and HSE06 on the channel's crystal in our DFT code (8 atoms): 120 s on 16 vCPUs (Intel Xeon).", "melt, quench and vibrations of the glass with PET-MAD, 6 runs (126 atoms): 1,090 to 1,171 s each on 4 vCPUs (Intel Xeon).", "r²SCAN relaxation of the glass in our DFT code, 5 runs (126 atoms): 115 to 308 s each on 16 vCPUs (AMD EPYC, Intel Xeon).", "levels of the glass in our DFT code, once with HSE06 and twice with dielectric-dependent PBE0, 5 runs (126 atoms): 149 to 231 s each on 16 vCPUs (AMD EPYC).", "r²SCAN relaxation of the glass in our DFT code, with no result: 765 s on 16 vCPUs (Intel Xeon).", "melt and quench of the insulator on the channel with PET-MAD, 10 runs (252 atoms): 1,099 to 1,524 s each on 16 vCPUs (AMD EPYC).", "r²SCAN relaxation of the stack in our DFT code, 10 runs (252 atoms): 132 to 512 s each on 16 vCPUs (AMD EPYC, Intel Xeon)."]}